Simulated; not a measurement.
{"material": "amorphous SiO₂/largely crystalline HfO₂ with an oxide layer of 50% Mg and 50% Nb, at 10.9×10¹⁴ cations/cm²", "family": "thinner and thicker dipole layers between amorphous silica and largely crystalline hafnia", "design": {"dopant": "Mg", "codopant": "Nb", "share": 50, "cations": 12}, "added_cations_1e14_per_cm2": {"Mg": 5.44, "Nb": 5.44}, "method": "Learned potentials made this structure. NEP89 quenched the two films, and PET-MAD relaxed them, and then, with every mass set to 25 u, melted the middle of the stack at 5000 K, held it at 3200 K for 4.5 ps, cooled it to 1400 K in 9 ps and then to 100 K, and relaxed it. r²SCAN at 500 eV (PAW, Γ point, dipole correction) then relaxed it for up to 12 steps, towards 0.12 eV/Å. Atoms tagged 0 stayed where the potentials put them, and those tagged 2 moved as one body. The undoped stacks' and crystalline oxides' values were calculated beforehand in the DFT code, with the same PAW files. A threshold shift is the vacuum step of a blank, which is the same stack with a layer of HfO₂, less this stack's. The blank's layer has as many cations as this one. What HSE06 adds to the blank is taken from a blank with eight. No cell was tested for whether bonds still join the silica to the hafnia.", "check_against_measurements": "At this dose the method failed its check. With La, Al and Y, mean shifts from the blank were 0.37 V off, where predicting no shift gives 0.29, though the three came out in the measured order. From the stack with no layer, which wasn't the check's zero, they were 0.20 V off. The measured values were interpolated or scaled from other doses, and the other elements and quantities are unchecked at this one. Measured with Mg alone, in other stacks: −0.2 V (Ritzenthaler et al., ICICDT 2015) and −0.5 V (Sato et al., VLSI Symposium 2008), both at unknown doses. No measured shift was compared for Nb.", "limits": "There is no silicon channel, gate metal or fixed charge, and the layer was put at the interface by hand. The potentials have no explicit long-range electrostatics. PET-MAD's energies favour large dipoles more than r²SCAN's do, so it probably exaggerates differences between layers. The slab's free faces can set its gap. The melt's height is fixed by an assumed volume for each oxide, which the added thickness mostly repeats.", "note": "This is one small glass. Its step scatters from glass to glass by 0.6 to 1.2 V, depending on the layer, so only the mean of many is a prediction. A state's shares are as the DFT code divides it among the atoms, and another division would give other shares.", "zero_of_the_shifts": "The blank only adds HfO₂ to HfO₂, which should shift nothing, yet its vacuum step lies 0.41 ± 0.05 V from that of the stack with no layer, for an unknown cause. So the zero of these shifts is unsure by about that much, and those from the blank were mostly more negative than the measured ones. This layer's mean shift is negative from the blank and positive from the stack with no layer, so the calculation doesn't show which way it moves a threshold.", "threshold_shift_of_all_cells_V": {"mean": -0.16, "standard_error": 0.075, "cells": 128, "mean_from_the_stack_with_no_layer": 0.25}, "r2SCAN": {"vacuum_step_hafnia_less_silica_eV": -1.982, "slab_gap_eV": 3.131, "highest_filled_state_shares": {"O": 0.94, "Si": 0.04, "Hf": 0.0, "Mg": 0.02, "Nb": 0.0}, "lowest_empty_state_shares": {"O": 0.32, "Si": 0.0, "Hf": 0.07, "Mg": 0.01, "Nb": 0.6}, "threshold_shift_V": -0.042, "largest_force_left_eV_per_angstrom": 0.096, "dopants": {"Mg": {"effective_coordination_number": 4.1, "oxygen_bond_angstrom": 1.981, "share_of_its_oxygens_on_Si": 0.33, "share_of_its_oxygens_on_Hf": 0.54}, "Nb": {"effective_coordination_number": 4.5, "oxygen_bond_angstrom": 1.908, "share_of_its_oxygens_on_Si": 0.26, "share_of_its_oxygens_on_Hf": 0.56}}, "Si_O_Si_bridges": 40, "oxygens_on_one_Si": 16, "O_O_bonds": 0}, "structure_from_the_learned_potentials": {"cell_angstrom": [10.5, 10.5, 30.0], "elements": "O Si Si Si O O O Si O O O O O O O Si O O Si Si O O Si O O Si O O Si O Si O Si O Si O O O Si O O O O O Si Si O O O Si O O O O Si O O Si O O O O O Si O Si O Si Si Si O O O O O Hf O Hf O O Hf Hf Hf Hf Hf O O O Hf O O O O Hf O Hf O O O O O O O O O O O O O Hf O Hf Hf O Hf Hf O O O O Hf Hf O O O Hf O O Hf O Hf Hf Hf O O O Hf O O O O Hf O O Mg Nb O O O O O O O Nb O O Mg O O O O O Mg Mg O O Mg Nb O O O Nb Mg O Nb O Nb", "tags": "111010100110101011000100100011101000011111101111011010101000010100111010111121111111212121222221221212221222122122211111211122211122221122122121111111111111111111111111111111111", "positions_angstrom": [[0.544, 7.778, 12.731], [6.412, 9.802, 10.304], [1.48, 6.663, 13.389], [6.634, 8.382, 7.404], [2.512, 2.941, 13.676], [3.826, 2.789, 8.719], [8.372, 5.917, 9.963], [9.465, 2.589, 8.172], [0.504, 2.255, 7.708], [8.522, 8.134, 13.226], [9.518, 8.046, 10.659], [0.215, 10.23, 7.665], [4.766, 9.587, 10.237], [9.564, 5.928, 5.984], [7.006, 0.692, 10.684], [0.152, 10.073, 6.03], [1.607, 3.128, 10.413], [6.988, 4.037, 11.234], [8.408, 1.641, 5.735], [4.251, 2.934, 7.179], [5.741, 6.997, 7.406], [4.586, 1.228, 13.401], [5.97, 5.375, 7.327], [7.142, 5.053, 6.263], [5.753, 6.378, 10.63], [5.689, 0.572, 5.997], [8.088, 7.968, 6.861], [10.138, 7.206, 8.295], [0.401, 2.078, 10.616], [2.291, 5.887, 12.232], [6.908, 5.236, 10.242], [8.391, 1.663, 7.37], [3.193, 3.378, 10.108], [6.766, 9.087, 8.846], [2.854, 0.858, 6.043], [1.548, 0.157, 5.371], [4.211, 0.313, 5.327], [1.061, 0.766, 9.89], [9.737, 6.72, 9.775], [7.512, 2.589, 13.763], [4.982, 3.701, 13.913], [9.851, 10.06, 12.125], [3.152, 4.984, 9.934], [4.683, 4.481, 6.88], [9.708, 8.48, 12.18], [5.232, 0.176, 14.452], [6.605, 8.666, 11.589], [9.518, 2.456, 9.8], [3.076, 2.492, 6.118], [8.79, 2.292, 14.721], [2.796, 7.436, 10.14], [6.43, 4.784, 8.763], [0.551, 5.889, 10.275], [9.149, 4.119, 7.775], [6.954, 8.521, 13.232], [2.651, 0.53, 7.653], [4.157, 9.574, 14.897], [9.586, 7.378, 6.761], [9.504, 0.503, 5.336], [8.792, 3.213, 5.336], [6.974, 1.133, 5.146], [3.998, 2.9, 11.445], [6.045, 9.573, 6.491], [4.018, 2.725, 13.068], [5.433, 1.809, 7.034], [8.686, 4.574, 6.281], [10.447, 1.956, 12.147], [10.469, 0.638, 13.154], [2.12, 6.034, 10.602], [1.196, 0.878, 8.287], [9.368, 0.82, 14.362], [10.424, 8.464, 5.864], [10.298, 2.698, 19.198], [8.639, 0.021, 20.596], [7.584, 3.276, 18.824], [6.19, 3.273, 15.424], [10.231, 1.3, 23.038], [3.342, 4.202, 20.718], [10.378, 8.269, 19.015], [7.149, 5.111, 15.861], [6.504, 10.316, 17.447], [10.03, 4.149, 20.658], [10.157, 9.187, 20.803], [7.064, 6.652, 19.954], [6.731, 5.079, 24.427], [1.126, 7.654, 21.216], [4.982, 9.031, 24.792], [7.113, 8.708, 19.025], [4.982, 7.663, 23.321], [4.72, 9.393, 17.748], [3.227, 3.828, 22.841], [6.731, 6.547, 23.032], [10.234, 3.828, 22.844], [10.23, 5.077, 24.43], [3.229, 1.299, 23.036], [6.621, 9.68, 20.763], [4.978, 3.782, 24.792], [1.484, 9.028, 24.793], [4.596, 6.484, 15.973], [10.23, 6.547, 23.037], [5.568, 5.14, 20.388], [1.483, 3.781, 24.804], [1.48, 0.97, 24.854], [8.481, 0.974, 24.852], [3.27, 6.071, 19.698], [8.477, 6.226, 24.851], [6.738, 3.826, 22.844], [4.982, 0.972, 24.846], [1.742, 9.593, 16.61], [4.982, 2.413, 23.32], [6.738, 9.076, 22.838], [8.902, 8.377, 17.676], [1.48, 7.662, 23.318], [1.48, 6.224, 24.851], [8.482, 7.664, 23.319], [8.601, 1.518, 19.186], [1.476, 2.258, 16.438], [7.984, 6.491, 17.96], [7.151, 8.568, 16.449], [8.52, 2.581, 21.173], [10.231, 10.324, 24.424], [2.964, 0.689, 20.929], [6.59, 0.816, 19.172], [1.423, 5.028, 20.964], [3.233, 6.548, 23.036], [6.733, 10.328, 24.423], [10.233, 9.077, 22.837], [5.604, 7.799, 20.94], [6.697, 3.569, 20.653], [8.383, 7.875, 21.173], [1.48, 2.415, 23.328], [8.483, 2.417, 23.325], [3.23, 10.324, 24.423], [8.486, 3.782, 24.802], [8.618, 10.49, 17.702], [4.761, 10.334, 20.849], [3.23, 5.077, 24.428], [6.735, 1.299, 23.033], [4.856, 2.688, 21.166], [4.983, 6.224, 24.854], [8.484, 9.031, 24.794], [3.783, 5.184, 17.549], [3.23, 9.076, 22.836], [10.097, 3.229, 14.496], [1.586, 2.474, 18.392], [1.35, 6.623, 19.66], [1.392, 0.292, 13.691], [4.069, 7.961, 12.546], [2.256, 7.453, 14.597], [8.194, 5.12, 20.73], [1.209, 10.377, 20.906], [0.686, 5.554, 14.275], [2.01, 2.504, 21.122], [2.885, 9.778, 17.958], [6.559, 10.002, 13.8], [5.797, 1.01, 15.815], [7.359, 2.28, 11.728], [6.246, 7.432, 14.217], [2.986, 3.747, 18.794], [10.328, 5.61, 19.254], [5.016, 3.799, 16.907], [1.945, 6.584, 17.655], [4.277, 7.605, 14.414], [4.375, 7.699, 19.455], [10.318, 4.826, 16.685], [2.437, 4.788, 16.0], [8.474, 4.416, 17.34], [6.395, 6.756, 16.388], [5.483, 6.548, 18.195], [2.732, 0.924, 18.858], [10.04, 7.644, 16.211], [4.534, 7.812, 10.854], [2.193, 9.496, 14.724], [8.147, 2.637, 16.193], [1.376, 3.432, 15.098], [2.61, 8.533, 19.266], [0.783, 6.251, 16.162]]}, "structure_after_r2SCAN": {"cell_angstrom": [10.5, 10.5, 30.0], "elements": "O Si Si Si O O O Si O O O O O O O Si O O Si Si O O Si O O Si O O Si O Si O Si O Si O O O Si O O O O O Si Si O O O Si O O O O Si O O Si O O O O O Si O Si O Si Si Si O O O O O Hf O Hf O O Hf Hf Hf Hf Hf O O O Hf O O O O Hf O Hf O O O O O O O O O O O O O Hf O Hf Hf O Hf Hf O O O O Hf Hf O O O Hf O O Hf O Hf Hf Hf O O O Hf O O O O Hf O O Mg Nb O O O O O O O Nb O O Mg O O O O O Mg Mg O O Mg Nb O O O Nb Mg O Nb O Nb", "tags": "111010100110101011000100100011101000011111101111011010101000010100111010111121111111212121222221221212221222122122211111211122211122221122122121111111111111111111111111111111111", "positions_angstrom": [[0.703, 7.922, 12.648], [6.493, 9.907, 10.259], [1.66, 6.813, 13.283], [6.634, 8.382, 7.404], [2.686, 3.099, 13.632], [3.826, 2.789, 8.719], [8.372, 6.007, 9.966], [9.465, 2.589, 8.172], [0.504, 2.255, 7.708], [8.665, 8.25, 13.164], [9.59, 8.144, 10.621], [0.215, 10.23, 7.665], [4.84, 9.746, 10.237], [9.564, 5.928, 5.984], [7.132, 0.781, 10.617], [0.152, 10.073, 6.03], [1.643, 3.198, 10.387], [7.013, 4.132, 11.241], [8.408, 1.641, 5.735], [4.251, 2.934, 7.179], [5.741, 6.997, 7.406], [4.755, 1.398, 13.278], [5.97, 5.375, 7.327], [7.142, 5.053, 6.263], [5.753, 6.465, 10.587], [5.689, 0.572, 5.997], [8.088, 7.968, 6.861], [10.138, 7.206, 8.295], [0.445, 2.15, 10.591], [2.441, 6.01, 12.128], [6.906, 5.312, 10.227], [8.391, 1.663, 7.37], [3.215, 3.473, 10.057], [6.766, 9.087, 8.846], [2.854, 0.858, 6.043], [1.548, 0.157, 5.371], [4.211, 0.313, 5.327], [1.081, 0.814, 9.893], [9.755, 6.777, 9.784], [7.743, 2.731, 13.669], [5.161, 3.87, 13.812], [9.943, 10.185, 12.095], [3.141, 5.064, 9.79], [4.683, 4.481, 6.88], [9.846, 8.603, 12.119], [5.423, 0.379, 14.341], [6.706, 8.76, 11.519], [9.529, 2.49, 9.805], [3.076, 2.492, 6.118], [8.999, 2.441, 14.657], [2.858, 7.545, 10.045], [6.43, 4.784, 8.763], [0.588, 5.98, 10.294], [9.149, 4.119, 7.775], [7.115, 8.695, 13.129], [2.651, 0.53, 7.653], [4.354, 9.772, 14.818], [9.586, 7.378, 6.761], [9.504, 0.503, 5.336], [8.792, 3.213, 5.336], [6.974, 1.133, 5.146], [4.075, 3.087, 11.378], [6.045, 9.573, 6.491], [4.174, 2.9, 12.986], [5.433, 1.809, 7.034], [8.686, 4.574, 6.281], [10.494, 2.077, 12.125], [10.599, 0.756, 13.11], [2.179, 6.141, 10.507], [1.196, 0.878, 8.287], [9.564, 0.946, 14.375], [10.424, 8.464, 5.864], [10.646, 3.014, 19.049], [9.031, 0.362, 20.398], [7.937, 3.612, 18.669], [6.427, 3.517, 15.281], [10.606, 1.651, 22.865], [3.703, 4.558, 20.566], [10.725, 8.594, 18.85], [7.421, 5.365, 15.703], [6.854, 10.6, 17.279], [10.397, 4.48, 20.48], [10.554, 9.544, 20.628], [7.427, 6.963, 19.778], [7.106, 5.43, 24.253], [1.503, 8.013, 21.051], [5.357, 9.382, 24.618], [7.492, 9.015, 18.848], [5.357, 8.014, 23.147], [5.098, 9.659, 17.629], [3.601, 4.18, 22.667], [7.105, 6.898, 22.859], [10.609, 4.179, 22.67], [10.605, 5.428, 24.256], [3.603, 1.65, 22.862], [7.025, 9.996, 20.583], [5.353, 4.133, 24.618], [1.858, 9.379, 24.619], [4.858, 6.738, 15.881], [10.604, 6.898, 22.863], [5.93, 5.462, 20.235], [1.858, 4.132, 24.63], [1.855, 1.321, 24.68], [8.855, 1.325, 24.679], [3.639, 6.411, 19.525], [8.852, 6.577, 24.677], [7.112, 4.177, 22.67], [5.356, 1.323, 24.672], [2.01, 9.898, 16.495], [5.356, 2.764, 23.146], [7.113, 9.427, 22.664], [9.257, 8.68, 17.494], [1.855, 8.013, 23.144], [1.854, 6.575, 24.677], [8.856, 8.016, 23.145], [8.954, 1.838, 18.974], [1.724, 2.469, 16.363], [8.34, 6.789, 17.783], [7.484, 8.835, 16.271], [8.87, 2.914, 21.008], [10.606, 10.676, 24.25], [3.374, 1.039, 20.754], [6.961, 1.133, 18.985], [1.788, 5.387, 20.818], [3.607, 6.899, 22.863], [7.108, 10.679, 24.249], [10.608, 9.428, 22.663], [5.978, 8.129, 20.759], [7.056, 3.886, 20.483], [8.747, 8.234, 21.004], [1.855, 2.766, 23.154], [8.858, 2.768, 23.152], [3.605, 10.675, 24.249], [8.861, 4.133, 24.628], [8.976, 10.777, 17.52], [5.154, 10.652, 20.671], [3.604, 5.428, 24.254], [7.109, 1.65, 22.859], [5.211, 3.004, 21.005], [5.357, 6.576, 24.68], [8.859, 9.382, 24.62], [4.084, 5.46, 17.397], [3.605, 9.427, 22.662], [10.292, 3.387, 14.443], [1.937, 2.756, 18.284], [1.714, 6.961, 19.504], [1.556, 0.417, 13.544], [4.126, 8.118, 12.474], [2.432, 7.608, 14.506], [8.563, 5.451, 20.566], [1.614, 10.722, 20.747], [0.889, 5.708, 14.188], [2.372, 2.848, 20.966], [3.248, 10.096, 17.753], [6.737, 10.184, 13.677], [6.008, 1.236, 15.668], [7.573, 2.386, 11.622], [6.406, 7.63, 14.132], [3.309, 4.051, 18.679], [10.698, 5.941, 19.085], [5.306, 4.045, 16.795], [2.27, 6.872, 17.497], [4.448, 7.791, 14.326], [4.749, 8.051, 19.253], [10.628, 5.005, 16.561], [2.71, 5.011, 15.888], [8.749, 4.709, 17.159], [6.695, 7.032, 16.226], [5.845, 6.841, 18.04], [3.131, 1.228, 18.689], [10.37, 7.889, 16.042], [4.582, 7.951, 10.782], [2.388, 9.673, 14.605], [8.337, 2.816, 16.119], [1.569, 3.648, 15.04], [2.952, 8.853, 19.057], [1.075, 6.467, 16.056]]}, "run_times": ["melt and quench of 2 cells with the learned potential PET-MAD, 64 runs (177 atoms): 2,523 to 6,088 s each on 4 vCPUs (AMD EPYC, Intel Xeon).", "r²SCAN relaxation, 128 runs (177 atoms): 108 to 919 s each on 16 vCPUs (AMD EPYC, Intel Xeon).", "HSE06 single point, 4 runs (177 atoms): 481 to 632 s each on 16 vCPUs (AMD EPYC)."]}